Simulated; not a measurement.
{"formula": "Y3CuAg", "space_group": "Cmcm", "property": "plasma frequency and Fermi velocity", "method": {"name": "r²SCAN", "program": "The DFT code and BoltzTraP2 26.3.1", "known_error": "In our tests on 28 metals, its plasma frequencies missed the measured ones by 13% in the median and were mostly too high, most of all in the magnets Fe and FeSn, at 1.7 and 2.6 times the measured."}, "notes": ["BoltzTraP2 interpolated the bands from 10108 irreducible k-points. The sums over the Fermi surface are at 300 K, without spin–orbit coupling. The plasma frequency is Drude's, unscreened. All electrons are taken to have one mean free path λ, which isn't calculated. Correlations that make electrons heavier are left out.", "These are the figures of the magnetic order that is given, and can change much with that order.", "The remaining notes are on the crystal's structure and ground state.", "r²SCAN can give a metal moments that are too large, or that the real one lacks, and can choose the wrong order."], "values": {"plasma_frequency_eV": 2.99, "rms_fermi_velocity_1e5_m_per_s": 3.72, "resistivity_times_mean_free_path_1e-16_ohm_m2": 22.5, "lowest_plasma_frequency_eV": 1.14, "highest_plasma_frequency_eV": 3.58, "resistivity_times_mean_free_path_along_best_axis_1e-16_ohm_m2": 16.0, "resistivity_times_mean_free_path_along_worst_axis_1e-16_ohm_m2": 107}, "structure": {"cell": {"a": 5.045, "b": 19.359, "c": 5.039}, "sites": [["Y", "4c", 0, 0.0679, 0.25], ["Y", "4c", 0, 0.2502, 0.25], ["Y", "4c", 0, 0.4324, 0.25], ["Cu", "4c", 0, 0.6574, 0.25], ["Ag", "4c", 0, 0.842, 0.25]], "relaxed_in": "r²SCAN", "starting_structure": "a calculated one from the Alexandria database"}, "ground_state": {"method": "r²SCAN", "program": "dft", "energy_above_hull_meV_per_atom": 40, "magnetic_order": "antiferromagnetic"}, "notes_on_the_results": {"notes": ["The plasma frequency is 3.58 eV along c, 3.55 along a and 1.14 along b, with a root mean square of 2.99. On their own k-mesh, these sums have 0.61 states per eV and atom at the Fermi level.", "The resistivity times λ is 16.0 × 10⁻¹⁶ Ω m² along c, 16.2 along a and 107 along b, with a harmonic mean of 22.5."]}, "run_times": {"this_property": ["r²SCAN single point with band energies, 68 runs (20 atoms, 192 k-points, spin-polarised): from 72 s (bands at 42 k-points) to 3.0 min (bands at 307 k-points) on 16 vCPUs, summing to 2.4 h.", "BoltzTraP2, band interpolation and Boltzmann transport, 5 runs (20 atoms): from 5 s (28 bands, 42 irreducible k-points) to 17 s (32 bands, 1,400 irreducible k-points) on 4 vCPUs (AMD EPYC), summing to 40 s.", "BoltzTraP2, band interpolation and Boltzmann transport, 2 runs (20 atoms, 32 bands): 79 s (3,775 irreducible k-points) and 6.9 min (10,108 irreducible k-points) on 32 vCPUs (AMD EPYC).", "Together these used 43 vCPU-hours."]}}